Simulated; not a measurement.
{"material": "amorphous Ge₅Te₈₅Se₁₀", "nominal_atomic_percent": {"Ge": 5.0, "Se": 10.0, "Te": 85.0}, "how_its_cells_were_made": "A learned potential (a NEP) cooled 6 melts of about 100 atoms (starting temperature 1200 K) at 0.7 K/ps, under 0.3 GPa, and another, PET-MAD, annealed them. VASP, in r²SCAN+rVV10 without spin, then relaxed each glass's atoms and volume at 0 K. The melts were cooled under a load, which was chosen to bring six trial glasses near their measured densities. So fast a quench leaves more disorder than a real glass has, and the composition may really crystallise or unmix.", "cells": 6, "density": {"method": "The volume that VASP's r²SCAN+rVV10 gave after the learned potential's quench.", "known_error": "It was about 4% under the measured density in 32 chalcogenide glasses and films.", "g_per_cm3": 5.58}, "thermal_conductivity": {"method": "Calculated by the harmonic theory of Allen and Feldman, in r²SCAN+rVV10 without spin, by our plane-wave PAW DFT code. That relaxed each cell's atoms again at its volume, to 0.003 eV/Å, and found its force constants by perturbation theory, at 300 eV and Γ. They were interpolated to 4×4×4 wavevectors. The long-ranged forces of the Born charges are left out in every cell, and the levels there are smeared by 0.05 eV. A mode's diffusivity sums its couplings to the others by the heat flux, and we gave that sum's delta function a Gaussian's standard deviation of 0.25 to 0.27 meV, which is four spacings of the lower half of the modes. The modes have Bose–Einstein statistics, and the structure is frozen at every temperature. Anharmonicity, the long free paths of sound waves, any electrons' heat and a film's interfaces are left out.", "known_error": "It usually reads low, and it failed its check on changes. For about 35 chalcogenide glasses and films at room temperature, it gave a median of about 0.75 of the measured value, and 0.6 to 1.15 for eight in ten. Most bulk selenides read about 0.7, as did Ge₂Sb₂Te₅, the best-measured film, while one laboratory's films and two Te-rich glasses mostly read high. It followed the changes among bulk Ge–Ga–Se glasses, but among like tellurides it did worse than assuming none. Other temperatures are unchecked, and many such glasses soften or crystallise below 600 K.", "numerical_tests": "In tests on about ten chalcogenide cells, another k-point moved the value at 300 K by up to 4%, and the recommended 500 eV by about 1% at most. Leaving out the Born charges' forces lowered it by 2 to 6%. VASP's force constants, with our own sum, gave 7% more in one cell. Twice the atoms moved GeSe₂'s by −1 ± 3%.", "cautions": ["Some of these results are doubtful; see the notes after them."], "at_300_k_w_per_m_k": 0.14, "its_standard_error_over_the_cells": 0.002, "by_cell_at_300_k_w_per_m_k": {"1": 0.135, "2": 0.141, "3": 0.14, "4": 0.146, "5": 0.131, "6": 0.146}, "thermal_diffusivity_at_300_k_mm2_per_s": 0.123, "by_temperature_w_per_m_k": {"100 K": 0.133, "150 K": 0.137, "200 K": 0.139, "250 K": 0.139, "300 K": 0.14, "400 K": 0.14, "500 K": 0.14, "600 K": 0.141}, "notes_on_the_results": {"cautions": ["In cells 1, 2 and 3, some interpolated modes away from Γ are imaginary, and are left out.", "Cell 2: Its response to a field was very uneven, or off by over 10% by the program's estimate, so it was run again without the field.", "Cell 5: Its response to a field was very uneven, or off by over 10% by the program's estimate, so it was run again without the field."]}}, "minimum_thermal_conductivity": {"method": "Cahill and Pohl's formula, for comparison, with the speeds of sound from Voigt's averages of VASP's r²SCAN+rVV10 elastic constants. For those a learned potential proposed how the ions follow a strain.", "known_error": "It reads high. For about 35 chalcogenides, the value at 300 K was a median 1.3 times the measured one, and 1.1 to 2.1 for eight in ten. Such cells' Young's moduli average about 14% under the measured ones, so the speeds are probably a little low.", "longitudinal_and_transverse_speeds_km_per_s": [2.13, 1.12], "at_300_k_w_per_m_k": 0.22, "at_high_temperature_w_per_m_k": 0.22}, "thermodynamics": {"method": "Our harmonic sums over the same r²SCAN+rVV10 modes of our DFT code, at constant volume.", "known_error": "They weren't checked against measurements. They leave out anharmonicity, expansion, the glass transition and the configurational entropy.", "heat_capacity_j_per_g_k": {"100 K": 0.174, "150 K": 0.191, "200 K": 0.198, "250 K": 0.201, "300 K": 0.203, "400 K": 0.205, "500 K": 0.206, "600 K": 0.206}, "vibrational_entropy_at_300_k_j_per_k_and_mole_of_atoms": 50.9, "zero_point_energy_mev_per_atom": 17.3}, "vibrations": {"method": "Our sums over the same harmonic r²SCAN+rVV10 modes and Allen–Feldman diffusivities of our DFT code, with the cells pooled. A participation ratio is 1 where all atoms share a mode's energy equally.", "known_error": "They weren't checked against measurements. In four cells of various glasses, VASP's wavenumbers agreed within about 5 cm⁻¹ (root mean square). So small a cell describes the lowest band poorly, and overstates a localised mode's participation ratio.", "columns": ["per cent of the modes", "their mean diffusivity in mm²/s", "per cent of the conductivity at 300 K", "their mean participation ratio at Γ"], "by_wavenumber_per_cm": {"0 to 20": [4.7, 0.431, 16.7, 0.44], "20 to 40": [14.0, 0.254, 29.4, 0.5], "40 to 60": [16.9, 0.17, 23.7, 0.48], "60 to 80": [16.1, 0.118, 15.6, 0.42], "80 to 100": [11.0, 0.074, 6.7, 0.3], "100 to 120": [6.5, 0.044, 2.4, 0.17], "120 to 140": [7.5, 0.037, 2.2, 0.18], "140 to 160": [9.3, 0.032, 2.4, 0.17], "160 to 180": [7.3, 0.017, 0.9, 0.11], "180 to 200": [1.8, 0.004, 0.1, 0.04], "200 to 220": [1.6, 0.003, 0.0, 0.03], "220 to 240": [1.4, 0.001, 0.0, 0.03], "240 to 260": [0.7, 0.0, 0.0, 0.05], "260 to 280": [0.9, 0.001, 0.0, 0.04], "280 to 300": [0.4, 0.0, 0.0, 0.04], "300 to 320": [0.1, 0.0, 0.0, 0.03]}}, "run_times": ["r²SCAN+rVV10 relaxation, perturbation theory and Allen–Feldman sums in our DFT code, 6 runs (100 atoms): 3,289 to 4,588 s each on 16 vCPUs (AMD EPYC).", "r²SCAN+rVV10 relaxation, perturbation theory with a field and Allen–Feldman sums in our DFT code, 2 runs (100 atoms): 3,474 to 3,774 s each on 16 vCPUs (AMD EPYC)."]}